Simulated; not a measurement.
{"formula": "Sr2Pd3BiSb4", "space_group": "P-4m2", "property": "orbital make-up of the electronic states", "method": {"name": "r²SCAN+rVV10, with Löwdin's projections of the states", "program": "our DFT code", "known_error": "In our tests on 61 crystals, our DFT code and VASP agreed within 0.05 eV on a centre and 1 point on a share nine times in ten, but another choice of orbitals often changes a share by 10 to 60% of itself, and typically moves a centre by 0.1 eV, or by 0.3 for an early metal's d and 0.7 for a metal's p."}, "notes": ["Our DFT code projects the states on free atoms' orbitals, made orthogonal by Löwdin's method, and our own script averages over energy, so counts and shares are approximate.", "A shell's centre is the mean energy of the middle 80% of its filled states, over all its element's atoms, and its marks are the means around their 10% and 90% points. Its count includes its share of the bonds, so a formally empty shell has one too.", "Energies are from the Fermi level, and states are counted down to −12 eV, or −17 for Bi 6s, Bi 6p, Sb 5s and Sb 5p. A shell may have gaps between its marks, so its centre is a mean and needn't be a level. Weight in a distant band can pull a mark far out, and the centre too.", "Densities of states are of both spins, and are converged to about 5%, except beside narrow peaks and in dips. Those at the Fermi level are averaged over about 0.1 eV, so beside a steep edge they take in its tail.", "The rest of the states lies in shells that aren't named, such as most elements' outer s, or in no orbital, as between the atoms. Most metals' empty p shells aren't projected on, so their neighbours' counts and shares take in part of that weight.", "The empty d shell of Sr is projected on for the shares, and not for the counts.", "The d shell of Sr is wide enough to take in part of the neighbours' states, so its weight at the Fermi level can be too high.", "These states are calculated without spin–orbit coupling, which would split Bi 6p and Sb 5p."], "structure": {"cell": {"a": 4.638, "c": 11.884}, "sites": [["Sr", "2g", 0, 0.5, 0.2676], ["Pd", "1a", 0, 0, 0], ["Pd", "2g", 0, 0.5, 0.6167], ["Bi", "1b", 0.5, 0.5, 0], ["Sb", "1c", 0.5, 0.5, 0.5], ["Sb", "1d", 0, 0, 0.5], ["Sb", "2g", 0, 0.5, 0.8381]], "relaxed_in": "r²SCAN+rVV10", "starting_structure": "a calculated one from the Alexandria database"}, "values": {"filled_shells": {"Pd 4d": {"electrons_per_atom": 9.4, "centre_eV": -3.18, "lower_mark_eV": -4.8, "upper_mark_eV": -1.6}, "Bi 6s": {"electrons_per_atom": 1.9, "centre_eV": -10.84, "lower_mark_eV": -12.7, "upper_mark_eV": -2.5}, "Bi 6p": {"electrons_per_atom": 3.0, "centre_eV": -3.93, "lower_mark_eV": null, "upper_mark_eV": -1.3}, "Sb 5s": {"electrons_per_atom": 1.7, "centre_eV": -9.54, "lower_mark_eV": -11.7, "upper_mark_eV": -3.8}, "Sb 5p": {"electrons_per_atom": 3.7, "centre_eV": -3.18, "lower_mark_eV": -6.1, "upper_mark_eV": -0.6}}, "states_at_the_fermi_level_per_eV_per_atom": 0.4, "mean_states_per_eV_per_atom_in_ranges_from_the_fermi_level": {"−1.5 to 0 eV": 0.5, "−0.3 to 0 eV": 0.36, "0 to 0.3 eV": 0.27, "0 to 1.5 eV": 0.37}, "shares_at_the_fermi_level_percent": {"Sb 5p": 50, "Pd 4d": 27, "Sr 4d": 9, "Sb 5s": 5, "Bi 6p": 3, "Bi 6s": 1, "the rest": 5}, "states_at_the_fermi_level_per_eV_per_atom_of_its_element": {"Sr 4d": 0.19, "Pd 4d": 0.35, "Bi 6s": 0.042, "Bi 6p": 0.13, "Sb 5s": 0.045, "Sb 5p": 0.49}}, "ground_state": {"method": "r²SCAN+rVV10", "program": "our DFT code", "energy_above_hull_meV_per_atom": 112, "magnetic_order": "none"}, "notes_on_the_results": {"notes": ["Part of Bi 6p lies far down, among the s bands, which pull its lower mark down to −8.3 eV, so that isn't given as a value.", "Within 1.5 eV of the Fermi level the density of states, per eV and atom and averaged over about 0.1 eV, is highest (0.69) at −0.65 eV. Within 1.5 eV of the Fermi level it is lowest (0.14) at +0.25 eV."]}, "run_times": {"this_property": ["Our DFT code, r²SCAN+rVV10 single point with density of states, 2 runs (10 atoms, 192 k-points, 1,176-point k-mesh for the density of states): 57 to 75 s each on 16 vCPUs (Intel Xeon).", "Of these, the runs added for the analysis of the shells (methods run: r²SCAN+rVV10) used 20 vCPU-minutes.", "Of these, the runs added for the analysis of the Fermi level (methods run: r²SCAN+rVV10) used 15 vCPU-minutes.", "A calculation may also rest on runs that weren't added for it."]}}